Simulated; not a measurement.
{"material": "amorphous SiO₂/largely crystalline HfO₂ with an oxide layer of 75% P and 25% Ba", "family": "dipole layers between amorphous silica and largely crystalline hafnia", "design": {"dopant": "P", "codopant": "Ba", "share": 25}, "added_cations_1e14_per_cm2": {"Ba": 1.81, "P": 5.44}, "method": "Learned potentials made this structure. NEP89 quenched the two films, and PET-MAD relaxed them, and then, with every mass set to 25 u, melted the middle of the stack at 5000 K, held it at 3200 K for 4.5 ps, cooled it to 1400 K in 9 ps and then to 100 K, and relaxed it. r²SCAN at 500 eV (PAW, Γ point, dipole correction) then relaxed it for up to 12 steps, towards 0.12 eV/Å. Atoms tagged 0 stayed where the potentials put them, and those tagged 2 moved as one body. The undoped stacks' and crystalline oxides' values were calculated beforehand in the DFT code, with the same PAW files. A threshold shift is the vacuum step of a blank, which is the same stack with a layer of HfO₂, less this stack's. In trials with P alone, no chain of bonds joined the silica to the hafnia in 3 of 16 cells. The shift of such a cell is that of two separate faces with the oxide between them, and not of a bonded gate stack.", "check_against_measurements": "This method missed its check: for six elements, differences between mean shifts were 0.32 V off, where 0.25 was allowed and predicting no change gives 0.44. That supports a large change's direction, and not its size. The other quantities are unchecked. No measured shift was compared for Ba. No measured shift was compared for P.", "limits": "There is no silicon channel, gate metal or fixed charge, and the layer was put at the interface by hand. The potentials have no explicit long-range electrostatics. PET-MAD's energies favour large dipoles more than r²SCAN's do, so it probably exaggerates differences between layers. The slab's free faces can set its gap. The melt's height is fixed by an assumed volume for each oxide, which the added thickness mostly repeats.", "note": "This is one small glass. Its step scatters from glass to glass by 0.6 to 1.2 V, depending on the layer, so only the mean of many is a prediction. A state's shares are as the DFT code divides it among the atoms, and another division would give other shares.", "zero_of_the_shifts": "The blank only adds HfO₂ to HfO₂, which should shift nothing, yet its vacuum step lies 0.26 ± 0.05 V from that of the stack with no layer, for an unknown cause. So the zero of these shifts is unsure by about that much, and those from the blank were mostly more negative than the measured ones.", "threshold_shift_of_all_cells_V": {"mean": -0.817, "standard_error": 0.097, "cells": 127, "mean_from_the_stack_with_no_layer": -0.553}, "r2SCAN": {"vacuum_step_hafnia_less_silica_eV": -2.405, "slab_gap_eV": 2.63, "highest_filled_state_shares": {"O": 0.95, "Si": 0.0, "Hf": 0.0, "P": 0.04, "Ba": 0.0}, "lowest_empty_state_shares": {"O": 0.39, "Si": 0.0, "Hf": 0.61, "P": 0.0, "Ba": 0.0}, "threshold_shift_V": 0.788, "largest_force_left_eV_per_angstrom": 0.076, "dopants": {"Ba": {"effective_coordination_number": 6.31, "oxygen_bond_angstrom": 2.772, "share_of_its_oxygens_on_Si": 0.31, "share_of_its_oxygens_on_Hf": 0.23}, "P": {"effective_coordination_number": 3.73, "oxygen_bond_angstrom": 1.533, "share_of_its_oxygens_on_Si": 0.19, "share_of_its_oxygens_on_Hf": 0.38}}, "Si_O_Si_bridges": 45, "oxygens_on_one_Si": 6, "O_O_bonds": 0}, "structure_from_the_learned_potentials": {"cell_angstrom": [10.5, 10.5, 30.0], "elements": "O O O O Si O Si O O O O O Si O O Si Si Si O Si Si O O O Si O Si O O Si O O O Si O O O O O Si Si O O Si O O O O O Si Si O O O O O O Si Si O Si O O O Si Si O O Si O O Si O O Hf Hf O O O O O O O O O Hf Hf O Hf O Hf Hf Hf Hf O O Hf O Hf O O O O O O O O Hf Hf O Hf Hf Hf O O O Hf O O O O O O Hf O Hf O O O O O O Hf Hf O O O Hf O O O O Hf Hf O O O O O P O P O O P O Ba P O O O O P O P Ba O O O", "tags": "1011000011011110101110010000111011011111000100010111010000001110010100101121121211222112121112222122121112122222112222212112111112122121111222121111111111111111111111111", "positions_angstrom": [[4.166, 8.54, 9.812], [8.443, 6.073, 7.712], [6.796, 6.037, 11.954], [5.045, 10.48, 11.43], [9.724, 2.888, 8.193], [2.887, 0.908, 7.898], [4.263, 3.494, 6.866], [10.034, 6.24, 5.702], [0.852, 9.441, 9.892], [0.182, 4.022, 13.586], [4.219, 4.968, 6.199], [9.128, 6.176, 10.552], [3.709, 1.744, 9.072], [4.553, 6.072, 10.517], [1.948, 6.451, 12.881], [7.697, 0.242, 5.723], [2.654, 1.425, 12.12], [8.454, 5.959, 6.079], [9.306, 10.441, 11.213], [3.149, 6.198, 13.981], [5.262, 6.428, 11.946], [3.634, 6.554, 8.06], [2.22, 6.694, 5.896], [9.481, 2.288, 12.146], [1.938, 1.7, 6.811], [7.77, 4.581, 5.489], [6.352, 8.117, 5.983], [4.83, 7.526, 5.838], [7.627, 4.491, 9.915], [6.08, 0.563, 10.358], [8.385, 4.354, 12.678], [3.028, 2.708, 6.11], [8.919, 8.744, 8.82], [8.813, 5.379, 9.132], [8.655, 2.882, 7.006], [9.293, 1.938, 9.455], [5.34, 8.027, 12.16], [4.481, 5.718, 13.15], [3.072, 1.737, 10.553], [8.803, 1.451, 10.92], [7.491, 9.409, 8.366], [9.236, 10.458, 5.28], [0.541, 7.594, 7.797], [0.337, 9.943, 11.364], [6.641, 9.567, 5.251], [3.904, 3.24, 8.458], [10.012, 4.357, 8.828], [6.836, 9.79, 9.749], [6.643, 8.289, 7.566], [3.584, 7.019, 9.606], [8.001, 5.233, 11.355], [2.906, 8.814, 12.035], [7.672, 0.173, 7.357], [1.175, 0.713, 11.889], [0.144, 10.117, 7.564], [0.609, 8.67, 5.396], [5.844, 3.1, 6.695], [0.024, 8.908, 8.645], [0.727, 7.261, 6.196], [7.322, 1.73, 5.171], [1.792, 7.628, 11.808], [2.716, 4.708, 14.671], [2.09, 7.005, 10.311], [1.306, 0.767, 5.639], [0.179, 10.134, 5.934], [4.37, 9.032, 11.375], [0.671, 2.4, 7.612], [0.445, 8.51, 12.154], [3.73, 6.478, 6.463], [7.495, 7.1, 5.437], [7.19, 1.537, 11.02], [7.357, 3.101, 6.077], [7.541, 9.027, 20.944], [2.32, 1.943, 20.85], [7.429, 7.179, 24.401], [1.21, 3.712, 20.668], [9.552, 8.544, 17.451], [8.577, 1.929, 24.829], [9.324, 5.962, 17.337], [8.903, 3.68, 23.016], [10.233, 3.71, 19.162], [10.408, 0.185, 19.16], [3.327, 5.425, 24.826], [0.929, 3.676, 22.823], [0.89, 8.928, 24.782], [1.21, 0.202, 20.704], [9.219, 1.789, 19.158], [8.578, 8.927, 24.829], [9.023, 5.458, 19.403], [6.178, 3.681, 22.816], [3.837, 8.971, 19.624], [3.735, 1.826, 19.356], [1.253, 7.209, 20.738], [7.43, 3.679, 24.402], [3.333, 8.932, 24.825], [6.137, 8.93, 24.77], [4.769, 8.931, 23.296], [10.29, 8.887, 21.07], [10.021, 8.93, 23.307], [3.332, 1.93, 24.825], [7.784, 0.562, 15.617], [3.648, 3.679, 23.008], [5.141, 7.335, 19.271], [2.312, 5.492, 20.955], [2.355, 8.949, 21.042], [3.653, 7.18, 23.016], [5.019, 5.33, 21.025], [4.768, 1.931, 23.295], [7.432, 0.178, 24.402], [0.888, 1.931, 24.784], [10.02, 1.93, 23.308], [2.182, 3.678, 24.406], [6.486, 0.264, 20.652], [10.372, 0.692, 15.264], [8.902, 7.182, 23.011], [6.132, 5.43, 24.773], [2.182, 7.179, 24.406], [6.179, 7.178, 22.814], [0.931, 7.182, 22.822], [7.566, 5.302, 20.842], [3.652, 0.182, 23.009], [2.609, 0.105, 19.116], [5.088, 0.149, 19.237], [2.187, 0.179, 24.407], [8.005, 7.236, 19.322], [6.515, 7.239, 20.704], [5.102, 5.07, 17.731], [10.324, 1.92, 21.083], [5.054, 1.946, 21.17], [0.885, 5.434, 24.774], [2.668, 7.277, 19.16], [8.575, 5.432, 24.825], [4.766, 5.429, 23.298], [3.781, 5.616, 19.422], [6.136, 1.932, 24.769], [5.062, 8.97, 21.218], [10.27, 5.484, 21.106], [6.441, 3.636, 20.827], [7.684, 2.116, 20.591], [8.905, 0.179, 23.016], [0.931, 0.178, 22.826], [6.18, 0.178, 22.816], [9.005, 9.051, 19.422], [10.016, 5.432, 23.301], [4.411, 2.919, 14.849], [7.469, 4.191, 18.353], [2.776, 3.794, 19.214], [0.971, 7.039, 16.587], [0.063, 7.021, 19.05], [9.413, 3.33, 13.295], [5.484, 3.075, 19.061], [2.911, 3.189, 14.326], [2.764, 3.014, 12.792], [3.314, 7.399, 14.95], [10.27, 7.198, 17.429], [6.077, 2.918, 16.627], [2.416, 9.791, 15.095], [9.066, 1.257, 15.693], [3.756, 2.276, 17.292], [9.272, 2.05, 17.087], [7.883, 0.185, 19.079], [4.945, 0.611, 15.853], [4.741, 2.026, 16.148], [3.374, 0.617, 13.24], [6.048, 3.899, 17.849], [0.443, 4.131, 16.207], [5.239, 1.223, 9.164], [8.812, 2.72, 14.601], [2.004, 2.376, 15.168]]}, "structure_after_r2SCAN": {"cell_angstrom": [10.5, 10.5, 30.0], "elements": "O O O O Si O Si O O O O O Si O O Si Si Si O Si Si O O O Si O Si O O Si O O O Si O O O O O Si Si O O Si O O O O O Si Si O O O O O O Si Si O Si O O O Si Si O O Si O O Si O O Hf Hf O O O O O O O O O Hf Hf O Hf O Hf Hf Hf Hf O O Hf O Hf O O O O O O O O Hf Hf O Hf Hf Hf O O O Hf O O O O O O Hf O Hf O O O O O O Hf Hf O O O Hf O O O O Hf Hf O O O O O P O P O O P O Ba P O O O O P O P Ba O O O", "tags": "1011000011011110101110010000111011011111000100010111010000001110010100101121121211222112121112222122121112122222112222212112111112122121111222121111111111111111111111111", "positions_angstrom": [[4.119, 8.533, 9.825], [8.443, 6.073, 7.712], [6.651, 6.04, 11.875], [5.018, 10.467, 11.443], [9.724, 2.888, 8.193], [2.887, 0.908, 7.898], [4.263, 3.494, 6.866], [10.034, 6.24, 5.702], [0.828, 9.466, 9.896], [-0.051, 4.223, 13.464], [4.219, 4.968, 6.199], [9.025, 6.155, 10.546], [3.694, 1.746, 9.056], [4.38, 6.06, 10.577], [1.89, 6.483, 12.811], [7.697, 0.242, 5.723], [2.529, 1.46, 12.046], [8.454, 5.959, 6.079], [9.222, 10.443, 11.194], [3.005, 6.217, 13.99], [5.119, 6.422, 11.986], [3.634, 6.554, 8.06], [2.22, 6.694, 5.896], [9.488, 2.338, 12.042], [1.938, 1.7, 6.811], [7.77, 4.581, 5.489], [6.352, 8.117, 5.983], [4.83, 7.526, 5.838], [7.541, 4.486, 9.808], [6.05, 0.549, 10.367], [8.139, 4.268, 12.536], [3.028, 2.708, 6.11], [8.918, 8.747, 8.829], [8.788, 5.359, 9.109], [8.655, 2.882, 7.006], [9.261, 1.92, 9.422], [5.206, 8.016, 12.212], [4.382, 5.73, 13.232], [2.99, 1.728, 10.502], [8.754, 1.456, 10.877], [7.491, 9.409, 8.366], [9.236, 10.458, 5.28], [0.541, 7.594, 7.797], [0.245, 9.944, 11.341], [6.641, 9.567, 5.251], [3.904, 3.24, 8.458], [10.012, 4.357, 8.828], [6.821, 9.79, 9.749], [6.643, 8.289, 7.566], [3.507, 7.027, 9.597], [7.834, 5.23, 11.256], [2.81, 8.855, 12.016], [7.672, 0.173, 7.357], [1.073, 0.705, 11.88], [0.144, 10.117, 7.564], [0.609, 8.67, 5.396], [5.844, 3.1, 6.695], [0.024, 8.908, 8.645], [0.727, 7.261, 6.196], [7.322, 1.73, 5.171], [1.71, 7.66, 11.754], [2.46, 4.724, 14.583], [1.99, 7.056, 10.252], [1.306, 0.767, 5.639], [0.179, 10.134, 5.934], [4.299, 9.042, 11.384], [0.671, 2.4, 7.612], [0.357, 8.52, 12.141], [3.73, 6.478, 6.463], [7.495, 7.1, 5.437], [7.147, 1.556, 11.008], [7.357, 3.101, 6.077], [7.072, 9.232, 20.626], [1.847, 2.155, 20.555], [6.971, 7.386, 24.088], [0.758, 3.923, 20.352], [8.99, 8.712, 17.13], [8.118, 2.137, 24.516], [8.849, 6.121, 17.032], [8.445, 3.888, 22.703], [9.77, 3.919, 18.885], [9.946, 0.349, 18.876], [2.868, 5.633, 24.514], [0.471, 3.884, 22.51], [0.432, 9.136, 24.469], [0.754, 0.39, 20.399], [8.774, 1.973, 18.882], [8.12, 9.135, 24.516], [8.56, 5.664, 19.1], [5.719, 3.889, 22.504], [3.372, 9.164, 19.318], [3.275, 2.018, 19.083], [0.784, 7.407, 20.413], [6.971, 3.887, 24.09], [2.874, 9.14, 24.513], [5.678, 9.138, 24.458], [4.31, 9.139, 22.983], [9.826, 9.07, 20.766], [9.562, 9.137, 22.994], [2.873, 2.137, 24.512], [7.478, 0.715, 15.432], [3.19, 3.887, 22.695], [4.671, 7.522, 18.964], [1.87, 5.696, 20.629], [1.897, 9.137, 20.739], [3.194, 7.387, 22.703], [4.56, 5.538, 20.704], [4.31, 2.139, 22.983], [6.974, 0.385, 24.09], [0.429, 2.138, 24.471], [9.562, 2.138, 22.995], [1.724, 3.885, 24.093], [6.03, 0.478, 20.342], [10.069, 0.628, 15.131], [8.443, 7.39, 22.698], [5.673, 5.638, 24.46], [1.724, 7.387, 24.094], [5.72, 7.385, 22.502], [0.472, 7.39, 22.509], [7.123, 5.512, 20.566], [3.193, 0.389, 22.696], [2.144, 0.301, 18.833], [4.623, 0.353, 18.954], [1.728, 0.386, 24.095], [7.526, 7.425, 19.028], [6.044, 7.437, 20.394], [4.679, 5.236, 17.389], [9.863, 2.11, 20.78], [4.588, 2.151, 20.874], [0.426, 5.641, 24.462], [2.192, 7.469, 18.839], [8.116, 5.639, 24.513], [4.307, 5.636, 22.985], [3.324, 5.82, 19.087], [5.678, 2.14, 24.457], [4.597, 9.16, 20.908], [9.825, 5.714, 20.798], [5.997, 3.856, 20.524], [7.212, 2.319, 20.308], [8.446, 0.387, 22.704], [0.472, 0.386, 22.514], [5.721, 0.386, 22.503], [8.53, 9.245, 19.106], [9.558, 5.64, 22.989], [4.085, 2.9, 14.651], [7.014, 4.356, 18.121], [2.28, 3.996, 18.866], [0.439, 7.267, 16.233], [-0.419, 7.235, 18.718], [9.271, 3.392, 13.153], [4.988, 3.306, 18.801], [2.587, 3.219, 14.179], [2.471, 3.068, 12.646], [3.082, 7.366, 15.029], [9.746, 7.393, 17.092], [5.707, 3.011, 16.432], [2.067, 9.802, 14.843], [8.804, 1.318, 15.494], [3.372, 2.37, 17.041], [9.016, 2.165, 16.862], [7.422, 0.398, 18.779], [4.665, 0.638, 15.762], [4.411, 2.055, 15.96], [3.282, 0.714, 13.182], [5.605, 4.066, 17.574], [0.158, 4.294, 16.066], [5.206, 1.206, 9.179], [8.703, 2.745, 14.446], [1.631, 2.422, 14.98]]}, "run_times": ["melt and quench of 2 cells with the learned potential PET-MAD, 64 runs (169 atoms): 2,009 to 7,471 s each on 4 vCPUs (AMD EPYC, Intel Xeon).", "r²SCAN relaxation, 128 runs (169 atoms): 152 to 1,384 s each on 16 vCPUs (AMD EPYC, Intel Xeon).", "HSE06 single point, 4 runs (169 atoms): 619 to 763 s each on 16 vCPUs (AMD EPYC)."]}